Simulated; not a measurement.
{"formula": "CsSeS2", "space_group": "C2/c", "property": "relaxed structure and formation energy", "method": {"name": "r²SCAN+rVV10", "program": "dft"}, "notes": ["A learned potential took the relaxation's first steps, and DFT finished it. No distortion of lower symmetry was looked for, except any that an order of spins or orbitals brings, so the crystal may be unstable against one.", "The hull is built from a list of measured and predicted phases of these elements, in the same method. Most of those were relaxed by a learned potential and then loosely by DFT, which in a few left the potential's cell as it was.", "The states at the Fermi level are averaged over about 0.1 eV.", "The formation energy is relative to bcc Cs, trigonal Se and orthorhombic S₈.", "Our list of phases has no other structure of this formula, so none was compared."], "caution": "Some of these results are doubtful; see the notes after them.", "values": {"formation_energy_eV_per_atom": -0.566, "energy_above_hull_meV_per_atom": 114, "cohesive_energy_eV_per_atom": 2.97, "band_gap_eV": 0.0, "states_at_fermi_level_per_eV_per_atom": 0.19, "unenhanced_sommerfeld_coefficient_mJ_per_K2_per_mol_of_atoms": 0.46, "density_g_per_cm3": 3.25, "volume_Å3_per_atom": 35.25, "magnetic_order": "none", "dimensions_of_bonding": 3, "is_polar": false, "nearest_neighbours_Å": {"Se–S": 2.15, "Cs–S": 3.49}, "neighbours": {"Cs": "8 S (6 at 3.49 to 3.61 and 2 at 4.18 Å) and 4 Se (2 at 3.87 and 2 at 3.97 Å) [1 more Se at 4.36 Å]", "Se": "2 S at 2.15 Å (111° apart) and 4 Cs (2 at 3.87 and 2 at 3.97 Å)", "S": "1 Se at 2.15 Å and 4 Cs (3 at 3.49 to 3.61 and 1 at 4.18 Å)"}, "lowest_mixture_of_other_formulas": [{"formula": "Cs2S5", "space_group": "P2_12_12_1", "share_of_atoms": 0.438, "formation_energy_eV_per_atom": -0.779, "structure_is_from": "the Materials Project"}, {"formula": "CsSe4", "space_group": "Pbcm", "share_of_atoms": 0.312, "formation_energy_eV_per_atom": -0.534, "structure_is_from": "the Materials Project"}, {"formula": "CsS3", "space_group": "P-1", "share_of_atoms": 0.25, "formation_energy_eV_per_atom": -0.687, "structure_is_from": "the Materials Project"}], "energy_above_that_mixture_meV_per_atom": 114}, "structure": {"cell": {"a": 7.116, "b": 12.258, "c": 8.165, "beta": 127.64}, "sites": [["Cs", "4e", 0, 0.1475, 0.25], ["Se", "4e", 0, 0.5035, 0.25], ["S", "8f", 0.2238, 0.4042, 0.2174]], "relaxed_in": "r²SCAN+rVV10", "before_relaxation": {"source": "a calculated one from the Alexandria database", "space_group": "C2/c", "cell": {"a": 8.957, "b": 11.157, "c": 8.108, "beta": 123.39}, "sites": [["Cs", "4e", 0, 0.1327, 0.25], ["Se", "4e", 0, 0.5271, 0.25], ["S", "8f", 0.1858, 0.4171, 0.2262]]}}, "notes_on_the_results": {"notes": ["Its filled and empty bands overlap or come close between the points of the k-mesh that was tried first. So its energy is from a series of denser meshes, the last two of which agree within 1 meV per atom.", "The crystal's relaxation moved far from the starting structure.", "No moments survive from a start with parallel spins.", "It has no gap, as the valence and conduction bands overlap, by at least 0.25 eV."], "on_the_method": {"known_error": "On compounds with a large volume per atom in our tests, it missed measured formation enthalpies by 0.06 eV per atom and volumes by 1.7% on average. Its competing phases and elements may have used any of our builds. Put on one zero, their energies agreed within 0.13 meV per atom in nine of ten, but about one magnetic run in fifty ended in another state."}}, "run_times": {"relaxation_and_ground_state": ["The learned potential PET-MAD, first guess at the structure, which DFT may not use (8 atoms): 14 s on 4 vCPUs (Intel Xeon).", "r²SCAN+rVV10 single point, 3 runs (8 atoms, 36 k-points): from 10 s (light settings) to 20 s (spin-polarised) on 4 vCPUs (Intel Xeon), summing to 45 s.", "r²SCAN+rVV10 relaxation, 4 runs (8 atoms): from 8 s (135 k-points, 2 steps) to 71 s (147 k-points, spin-polarised, 13 steps) on 16 vCPUs, summing to 2.0 min.", "r²SCAN+rVV10 single point with band energies (8 atoms, 100 k-points, bands at 148 k-points): 12 s on 16 vCPUs (Intel Xeon).", "r²SCAN+rVV10 single point with band energies, 2 runs (8 atoms, 100 k-points): 20 s (bands at 15 k-points) and 22 s (bands at 25 k-points) on 4 vCPUs (Intel Xeon).", "r²SCAN+rVV10 relaxation (8 atoms, 288 k-points, 8 steps): 2.4 min on 4 vCPUs (Intel Xeon).", "r²SCAN+rVV10 relaxation (8 atoms, 768 k-points, 7 steps): 59 s on 16 vCPUs (Intel Xeon).", "r²SCAN+rVV10 single point (8 atoms, 768 k-points): 65 s on 4 vCPUs (Intel Xeon).", "r²SCAN+rVV10 single point with band energies, 3 runs (8 atoms, 180 k-points): from 19 s (bands at 15 k-points) to 51 s (bands at 222 k-points) on 4 vCPUs (Intel Xeon), summing to 92 s.", "Together these used 78 vCPU-minutes."]}}